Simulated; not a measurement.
{"formula": "Mg2IrGe2", "space_group": "C2/m", "property": "Mössbauer parameters", "of": {"nucleus": "193Ir"}, "method": {"name": "r²SCAN", "program": "dft", "known_error": "These runs use's own PAW data, which differ from the ground state's."}, "notes": ["Spin–orbit coupling is left out, which can move the gradients at and beside Ir. In our tests it moved some heavy elements' by next to nothing, and Bi's in Bi₂Se₃ by over half."], "structure": {"cell": {"a": 9.658, "b": 4.069, "c": 10.046, "beta": 114.8}, "sites": [["Mg", "4i", 0.0014, 0, 0.1782], ["Mg", "4i", 0.1925, 0, 0.6203], ["Ir", "4i", 0.2831, 0, 0.1681], ["Ge", "4i", 0.3524, 0, 0.9496], ["Ge", "4i", 0.4733, 0, 0.6115]], "relaxed_in": "r²SCAN", "starting_structure": "a calculated one from the Alexandria database"}, "values": {"sites": {"Ir": {"isomer_shift_mm_per_s": 0.52, "quadrupole_splitting_mm_per_s": -2.45, "Vzz_1e21_V_per_m2": -15.3, "asymmetry": 0.5, "Vzz_axis": "at 59° to its shortest bond (to Ge)"}}}, "ground_state": {"method": "r²SCAN", "program": "dft", "energy_above_hull_meV_per_atom": 27, "magnetic_order": "none"}, "notes_on_the_results": {"notes": ["The parameters are for atoms at rest. Velocities are for the γ ray of 73 keV. The splitting has the sign of eQVzz, for the ground level's tabulated quadrupole moment Q of +751 mb (Stone, IAEA, INDC(NDS)-0833, 2021).", "By Löwdin's projections in the DFT code, Ir's d orbitals hold 8.38 electrons, and dxy + dx²−y² − (dxz + dyz)/2 − dz² is +0.06, with z along the axis of Vzz. These counts move charge from anions to cations, so they compare only between sites with like neighbours, and to about 0.03 electron. A positive imbalance makes Vzz more positive, but uneven p orbitals, which aren't counted, often outweigh it.", "The isomer shift is against Ir metal, from the density at the nucleus by a straight line that is fitted to the measured shifts of 7 sites. So few sites make the known error itself unsure, and five of them are complex ions, which we calculated in salts of our own choice."]}, "run_times": {"this_property": ["r²SCAN single point with electric field gradients (10 atoms, 2,304 k-points): 74 s on 16 vCPUs (Intel Xeon).", "r²SCAN single point with electric field gradients on a coarser k-mesh as a check (10 atoms, 1,024 k-points): 2.6 min on 4 vCPUs (Intel Xeon).", "r²SCAN single point (10 atoms, 540 k-points): 15 s on 16 vCPUs (AMD EPYC).", "Together these used 34 vCPU-minutes."]}}